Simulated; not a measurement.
{"formula": "CsCoS2", "space_group": "C2/m", "property": "band gap", "method": {"name": "HSE06, without phonons or spin–orbit coupling", "program": "dft", "known_error": "In our tests on 44 magnetic insulators of 3d metals, HSE06 missed the measured gap, mostly an edge of absorption, by 0.7 eV on average, and was usually too wide."}, "notes": ["Whether the gap is direct is judged in the zone of the magnetic cell, which is twice as large as the crystal's primitive cell and folds its bands.", "HSE06 can open a false gap in a magnetic chalcogenide, pnictide or intermetallic compound of V, Cr, Fe, Co or Ni that is really a metal, or make a real gap far too wide: in one of our tests three times the measured one.", "The remaining notes are on the crystal's structure and ground state.", "r²SCAN's large moments can open a gap in a chalcogenide or pnictide of Fe, Co or Ni that is really a metal, as FeSe is, though a real gap may also be over twice as wide.", "r²SCAN+rVV10 can choose the wrong magnetic order, or give one to a crystal that really has none."], "caution": "The crystal's structure or ground state is in some doubt; see the notes after the results.", "structure": {"cell": {"a": 13.045, "b": 5.381, "c": 7.025, "beta": 117.68}, "sites": [["Cs", "4i", 0.1717, 0, 0.6489], ["Co", "4g", 0, 0.252, 0], ["S", "4i", 0.1491, 0, 0.1216], ["S", "4i", 0.4851, 0, 0.7419]], "relaxed_in": "r²SCAN+rVV10", "starting_structure": "a calculated one from the Alexandria database"}, "values": {"band_gap_eV": 1.85, "gap_type": "indirect", "least_direct_gap_eV": 2.06}, "ground_state": {"method": "r²SCAN+rVV10", "program": "dft", "energy_above_hull_meV_per_atom": 14, "band_gap_eV": 0.11, "magnetic_order": "antiferromagnetic"}, "notes_on_the_results": {"notes": ["The remaining notes are on the crystal's structure and ground state.", "The crystal's relaxation began in space group C2/c with 8 atoms in the primitive cell, and didn't keep that symmetry.", "The pattern of the opposed spins is in doubt, since the order that was lowest in rougher runs seems to lack a change of structure by which the ground state gained."]}, "run_times": {"this_property": ["HSE06 single point with band energies (16 atoms, 24 k-points, bands at 6 k-points, spin-polarised): 76 s on 32 vCPUs (Intel Xeon)."]}}